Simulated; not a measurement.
{"formula": "MnRhTiS4", "space_group": "Cm", "property": "Bader charges", "method": {"name": "r²SCAN, with Bader's analysis of the density", "program": "our DFT code", "known_error": "In our tests on over 100 crystals, our DFT code's and VASP's mean charges of an element differed by 0.01 e in the median, and by about 0.3 e at most, in perchlorates, where our DFT code's match a calculation with all the electrons."}, "notes": ["Sites are numbered by element in the order of the structure's list, and are given only where an element's atoms differ by 0.05 e or more.", "A Bader charge is not an oxidation state: in a salt it's usually smaller, and in an alloy it also counts how the atoms share the space.", "Our own script averages the atoms' charges, and gives any maximum of the density on a bond between two like atoms of a non-metal or metalloid to those atoms.", "Electrons between the atoms, as in an electride, count as an atom's unless the density has a maximum there.", "The remaining notes are on the crystal's structure and ground state.", "Without a U, r²SCAN can turn an insulating sulfide or selenide with moments into a metal, as r²SCAN did GaV₄S₈ in our tests, though most such metals had no gap in HSE06 either.", "r²SCAN can give a metal moments that are too large, or that the real one lacks, and can choose the wrong order."], "structure": {"cell": {"a": 12.959, "b": 3.466, "c": 5.922, "beta": 115}, "sites": [["Mn", "2a", 0, 0, 0], ["Rh", "2a", 0.2566, 0, 0.2907], ["Ti", "2a", 0.7417, 0, 0.6902], ["S", "2a", 0.1157, 0, 0.4576], ["S", "2a", 0.3565, 0, 0.0141], ["S", "2a", 0.6401, 0, 0.9884], ["S", "2a", 0.8785, 0, 0.5364]], "relaxed_in": "r²SCAN", "starting_structure": "a calculated one from the Open Quantum Materials Database"}, "values": {"mean_charges_e": {"Mn": 1.25, "Rh": 0.49, "Ti": 1.76, "S": -0.88}, "charges_of_unlike_sites_e": {"S1": -0.91, "S2": -1.0, "S3": -0.86, "S4": -0.73}, "mean_basin_volumes_Å3": {"Mn": 10.9, "Rh": 14.2, "Ti": 9.0, "S": 21.6}}, "ground_state": {"method": "r²SCAN", "program": "our DFT code", "energy_above_hull_meV_per_atom": 57, "magnetic_order": "ferrimagnetic"}, "run_times": {"this_property": ["Our DFT code, r²SCAN single point with Bader charges (7 atoms, 784 k-points, spin-polarised): 63 s on 16 vCPUs (AMD EPYC)."]}}